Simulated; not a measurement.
{"formula": "CsCeCdSe3", "space_group": "Cmcm", "property": "band gap and magnetic moments under pressure", "method": {"name": "r²SCAN+rVV10, from cells of slightly less and more volume with the shape and atoms relaxed, at 0 K", "program": "dft", "known_error": "In our tests of r²SCAN on nine mostly stiff crystals without moments, the gap's dE/d ln V was on average 1.0 eV from the measured one and its dE/dP 7 meV per GPa, though a soft crystal's error per GPa can be many times that, and those tests say nothing of a magnet's slopes."}, "notes": ["The remaining notes are on the crystal's structure and ground state.", "r²SCAN leaves the 4f electron of trivalent Ce at the Fermi level, which can make an insulator a metal. A partly filled 4f shell has several states in r²SCAN, and a calculation can end in one that is up to 0.1 eV per atom above the lowest.", "r²SCAN+rVV10 can choose the wrong magnetic order, or give one to a crystal that really has none."], "caution": "Some of these results are doubtful; see the notes after them.", "values": {"gap_slope_with_pressure_meV_per_GPa": -12.5, "gap_slope_with_log_volume_eV": 0.29, "least_direct_gap_slope_with_log_volume_eV": 0.28, "log_moment_slope_with_log_volume": 0.05, "hydrostatic_bulk_modulus_GPa": 23.1}, "structure": {"cell": {"a": 4.396, "b": 15.705, "c": 11.422}, "sites": [["Cs", "4c", 0, 0.2573, 0.25], ["Ce", "4a", 0, 0, 0], ["Cd", "4c", 0, 0.5404, 0.25], ["Se", "4c", 0, 0.9396, 0.25], ["Se", "8f", 0, 0.3761, 0.5527]], "relaxed_in": "r²SCAN+rVV10", "starting_structure": "a measured one from the Crystallography Open Database"}, "ground_state": {"method": "r²SCAN+rVV10", "program": "dft", "energy_above_hull_meV_per_atom": 0, "band_gap_eV": 1.09, "magnetic_order": "antiferromagnetic"}, "notes_on_the_results": {"notes": ["With 2% less and more volume (steps of 0.02 in ln V), and the shape and atoms relaxed, in the same magnetic order, the pressure changes by +0.49 and −0.44 GPa, which is a bulk modulus of 23.1 GPa. Each 1% of volume changes a by 0.19%, b by 0.60% and c by 0.21%.", "The r²SCAN+rVV10 gap changes by −6 meV when squeezed and by +6 meV when stretched, so dE/d ln V is 0.29 eV and dE/dP is −12.5 meV per GPa.", "The gap stays direct, so the least direct gap has nearly the same slope.", "The integral of the spin density's size, which is 0.19 μB per atom, changes by −0.10% when squeezed and by +0.10% when stretched, so d ln m/d ln V is 0.05.", "A slope of under 1 eV in the volume is within the method's error, so even its sign is unsure.", "The remaining notes are on the crystal's structure and ground state.", "Beside the open 4f shell of trivalent Ce, the gap in r²SCAN+rVV10 usually opens at the 4f levels, and one of this size was typically a third of HSE06's in our tests."]}, "run_times": {"this_property": ["r²SCAN+rVV10 relaxation in a fixed cell, 7 runs (24 atoms, 60 k-points, spin-polarised): from 2.8 min (1 step) to 9.9 min (5 steps) on 16 vCPUs (AMD EPYC), summing to 45 min.", "r²SCAN+rVV10 single point with band energies, 3 runs (24 atoms, 60 k-points, spin-polarised): from 76 s (bands at 23 k-points) to 2.1 min (bands at 57 k-points) on 16 vCPUs (AMD EPYC), summing to 4.7 min.", "Together these used 13 vCPU-hours."]}}